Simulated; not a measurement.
{"formula": "La2Mg3Ag2", "space_group": "C2/m", "property": "plasma frequency and Fermi velocity", "method": {"name": "r²SCAN", "program": "The DFT code and BoltzTraP2 26.3.1", "known_error": "In our tests on 28 metals, its plasma frequencies missed the measured ones by 13% in the median and were mostly too high, most of all in the magnets Fe and FeSn, at 1.7 and 2.6 times the measured."}, "notes": ["BoltzTraP2 interpolated the bands from 852 irreducible k-points. The sums over the Fermi surface are at 300 K, without spin–orbit coupling. The plasma frequency is Drude's, unscreened. All electrons are taken to have one mean free path λ, which isn't calculated. Correlations that make electrons heavier are left out.", "These are the figures of the magnetic order that is given, and can change much with that order."], "caution": "The crystal's structure or ground state is in some doubt; see the notes after the results.", "values": {"plasma_frequency_eV": 3.28, "rms_fermi_velocity_1e5_m_per_s": 4.1, "resistivity_times_mean_free_path_1e-16_ohm_m2": 20.2, "lowest_plasma_frequency_eV": 2.42, "highest_plasma_frequency_eV": 4.16, "resistivity_times_mean_free_path_along_best_axis_1e-16_ohm_m2": 13.8, "resistivity_times_mean_free_path_along_worst_axis_1e-16_ohm_m2": 32.6, "spin_polarisation_of_current_percent": 8}, "structure": {"cell": {"a": 10.635, "b": 4.729, "c": 7.81, "beta": 113.49}, "sites": [["La", "4i", 0.3617, 0, 0.2199], ["Mg", "2a", 0, 0, 0], ["Mg", "4i", 0.1307, 0, 0.4358], ["Ag", "4i", 0.3509, 0, 0.7887]], "relaxed_in": "r²SCAN", "starting_structure": "a calculated one from the Alexandria database"}, "ground_state": {"method": "r²SCAN", "program": "dft", "energy_above_hull_meV_per_atom": 10, "magnetic_order": "ferromagnetic", "kind_of_order_is_decided_in_this_method": false}, "notes_on_the_results": {"notes": ["The plasma frequency is 4.16 eV along b, 3.03 at 16° from the normal to the ab plane and 2.42 at 16° from a, with a root mean square of 3.28.", "The resistivity times λ is 13.8 × 10⁻¹⁶ Ω m² along b, 21.9 at 20° from the normal to the ab plane and 32.6 at 20° from a, with a harmonic mean of 20.2.", "The mean plasma frequency is 2.41 eV for the majority spin and 2.23 eV for the minority spin, which add in squares. In these sums the two spins have 0.37 and 0.26 states per eV and atom, with root-mean-square velocities of 3.92 and 4.34 × 10⁵ m/s. With one relaxation time, the current's spin polarisation is 8%, in favour of the majority spin.", "The remaining notes are on the crystal's structure and ground state.", "The magnetic order is undecided, since a rougher run with opposed spins, which are slight within the atomic spheres, ended near or below parallel spins and wasn't followed up. DFT often gives a metal weak moments that the real one lacks, so this one's may not be real."]}, "run_times": {"this_property": ["r²SCAN single point with band energies, 5 runs (7 atoms, 480 k-points, spin-polarised): from 27 s (bands at 113 k-points) to 63 s (bands at 852 k-points) on 16 vCPUs (AMD EPYC), summing to 3.4 min.", "BoltzTraP2, band interpolation and Boltzmann transport, 3 runs (7 atoms): from 3 s (9 bands, 113 irreducible k-points) to 6 s (10 bands, 852 irreducible k-points) on 4 vCPUs (AMD EPYC), summing to 13 s.", "Together these used 56 vCPU-minutes."]}}